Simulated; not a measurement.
{"formula": "MgMnPd6", "space_group": "I4mm", "property": "surface energy and work function", "of": {"face": "(1 0 1)", "terminations": ["Mg, with Pd at 0.48 Å and Mn at 0.94 Å beneath it as cut", "Pd, with Pd at 0.47 Å, Pd at 0.94 Å, Pd at 1.42 Å, Pd at 1.90 Å and Mn at 2.38 Å beneath it as cut"]}, "method": {"name": "r²SCAN on a slab", "program": "dft", "known_error": "In our r²SCAN tests on four faces of Fe and Ni, work functions were 0.25 to 1.0 eV too low, and Fe's mean surface energy matched measurement; other magnets' are untested."}, "notes": ["The slab was started in the crystal's magnetic order, and no other was tried at the face.", "The surface stress is rough: in our test on one face of a metal, it went from 0.8 to 1.9 N/m with the mesh and the thickness.", "The moments are sizes, for each element's outermost atoms, however deep those lie. Each is within a sphere whose radius is about 0.4 of its atom's shortest bond, so a change in that bond at the face changes the value by that alone.", "The slab's two sides differ, so its energy and stress are their means, and any pair of numbers is in the order of the terminations.", "The slab is bare and stoichiometric. A learned potential (PET-OMat) chose its cut and starting positions, from which r²SCAN relaxed it, with its middle held. A reconstruction may have been missed, and no other thickness was tried.", "The remaining notes are on the crystal's structure and ground state.", "r²SCAN can give a metal moments that are too large, or that the real one lacks, and can choose the wrong order."], "caution": "The crystal's structure or ground state is in some doubt; see the notes after the results.", "structure": {"cell": {"a": 3.917, "c": 15.693}, "sites": [["Mg", "2a", 0, 0, 0], ["Mn", "2a", 0, 0, 0.2477], ["Pd", "2a", 0, 0, 0.4988], ["Pd", "2a", 0, 0, 0.7495], ["Pd", "4b", 0, 0.5, 0.1255], ["Pd", "4b", 0, 0.5, 0.3727]], "relaxed_in": "r²SCAN", "starting_structure": "a calculated one from the Open Quantum Materials Database", "slab": {"atoms": 24, "thickness_A": 11.4, "surface_cell": {"a": 3.92, "b": 8.32, "gamma": 103.6}}}, "values": {"mean_surface_energy_J_per_m2": 1.74, "work_function_eV": [4.01, 4.81], "mean_tensile_surface_stress_averaged_over_directions_N_per_m": 1.5, "outer_atoms_move_out_from_slab_middle_A": [{"Mg": -0.14}, {"Pd": -0.2}], "moment_within_spheres_of_topmost_atoms_μB": [{"Mn": 4.32}, {"Mn": 4.1}], "their_moment_within_spheres_in_the_crystal_μB": [{"Mn": 4.2}, {"Mn": 4.2}]}, "ground_state": {"method": "r²SCAN", "program": "dft", "energy_above_hull_meV_per_atom": 2, "magnetic_order": "ferromagnetic", "kind_of_order_is_decided_in_this_method": false}, "notes_on_the_results": {"notes": ["The cut breaks 25.3 Pd–Pd (2.75 to 2.79 Å), 18.9 Mg–Pd (2.77 to 2.80 Å) and 12.6 Mn–Pd (2.74 to 2.77 Å) bonds per nm², for the two new faces together.", "Another cut of this face gives 1.76 J/m², as the mean of its two sides.", "The remaining notes are on the crystal's structure and ground state.", "The magnetic order is undecided, since the lowest states are too close to rank with confidence."]}, "run_times": {"this_property": ["The learned potential PET-OMat, first guess at the structure, which DFT may not use (8 atoms): 9 s on 4 vCPUs (AMD EPYC).", "The learned potential PET-OMat, screening and relaxations of candidate slabs, 3 runs (at most 96 atoms): from 26 s (1 face) to 92 s (14 faces) on 16 vCPUs, summing to 2.8 min.", "r²SCAN relaxation in a fixed cell, 4 runs (spin-polarised, cell with vacuum): from 39 s (16 atoms, 100 k-points, 4 steps) to 2.7 min (24 atoms, 50 k-points, 4 steps) on 16 vCPUs, summing to 6.8 min.", "r²SCAN single point, 7 runs (spin-polarised): from 49 s (16 atoms, 196 k-points, cell with vacuum) to 5.3 min (24 atoms, 98 k-points, cell with vacuum) on 16 vCPUs, summing to 16 min.", "Together these used 7.0 vCPU-hours.", "These runs were for 4 cuts of its faces together."]}}